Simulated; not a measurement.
{"formula": "Cr4RhIr7", "space_group": "P-1", "property": "electric field gradients and quadrupole couplings", "method": {"name": "r²SCAN", "program": "dft", "known_error": "These runs use the DFT code's usual PAW data, as the ground state did."}, "notes": ["The gradients are for atoms at rest. Vzz is the tensor's principal value of largest size. A coupling is the size of eQVzz/h, for the isotope's tabulated quadrupole moment Q (Stone, IAEA, INDC(NDS)-0833, 2021). A site's number counts its element's sites in the structure's order.", "Spin–orbit coupling is left out, which can move the gradients at and beside Ir. In our tests it moved some heavy elements' by next to nothing, and Bi's in Bi₂Se₃ by over half.", "The gradients are those of the magnetic state, whose order, uneven filling of the orbitals or slight distortion can give a site a gradient or an asymmetry that the structure's symmetry forbids. Where it makes a site's atoms differ, the largest is given. An NQR line leaves out the hyperfine field of that order, which would split it.", "The remaining notes are on the crystal's structure and ground state.", "r²SCAN puts the magnetic metals Cr, Fe and Co too low in energy beside many of their compounds, so one that has been made can seem unstable, most of all where that element is among its competing phases.", "r²SCAN can give a metal moments that are too large, or that the real one lacks, and can choose the wrong order.", "r²SCAN's large moments on Cr made several metals' volumes over 5% too large in our tests."], "caution": "Some of these results are doubtful; see the notes after them.", "structure": {"cell": {"a": 4.699, "b": 5.376, "c": 7.207, "alpha": 68.73, "beta": 77.63, "gamma": 90.2}, "sites": [["Cr", "2i", 0.2207, 0.3408, 0.3342], ["Cr", "2i", 0.2708, 0.9177, 0.6688], ["Rh", "1a", 0, 0, 0], ["Ir", "1c", 0, 0.5, 0], ["Ir", "2i", 0.2221, 0.8352, 0.341], ["Ir", "2i", 0.2815, 0.4183, 0.6632], ["Ir", "2i", 0.4949, 0.248, 0.0062]], "relaxed_in": "r²SCAN", "starting_structure": "a calculated one from the Alexandria database"}, "values": {"sites": {"Cr1": {"Vzz_1e21_V_per_m2": 0.59, "asymmetry": 0.32, "isotope": "53Cr", "quadrupole_coupling_size_MHz": 2.15, "highest_NQR_line_MHz": 1.1}, "Cr2": {"Vzz_1e21_V_per_m2": 1.08, "asymmetry": 0.81, "isotope": "53Cr", "quadrupole_coupling_size_MHz": 3.91, "highest_NQR_line_MHz": 2.16}, "Rh": {"Vzz_1e21_V_per_m2": 2.12, "asymmetry": 0.37}, "Ir1": {"Vzz_1e21_V_per_m2": 6.1, "asymmetry": 0.68, "Vzz_axis": "at 38° to its shortest bond (to Cr)", "isotope": "191Ir", "quadrupole_coupling_size_MHz": 120, "highest_NQR_line_MHz": 64.7}, "Ir2": {"Vzz_1e21_V_per_m2": -3.75, "asymmetry": 0.64, "Vzz_axis": "at 42° to its shortest bond (to Cr)", "isotope": "191Ir", "quadrupole_coupling_size_MHz": 74.1, "highest_NQR_line_MHz": 39.5}, "Ir3": {"Vzz_1e21_V_per_m2": 5.83, "asymmetry": 0.63, "Vzz_axis": "at 67° to its shortest bond (to Cr)", "isotope": "191Ir", "quadrupole_coupling_size_MHz": 115, "highest_NQR_line_MHz": 61.2}, "Ir4": {"Vzz_1e21_V_per_m2": -1.85, "asymmetry": 0.44, "Vzz_axis": "along its bonds to Cr and Ir", "isotope": "191Ir", "quadrupole_coupling_size_MHz": 36.6, "highest_NQR_line_MHz": 18.9}}}, "ground_state": {"method": "r²SCAN", "program": "dft", "energy_above_hull_meV_per_atom": 79, "magnetic_order": "ferrimagnetic", "kind_of_order_is_decided_in_this_method": false}, "notes_on_the_results": {"notes": ["At Ir4, a coarser mesh of k-points changes the gradient by 7%.", "By Löwdin's projections in the DFT code, Ir1's d orbitals hold 7.88 electrons, and dxy + dx²−y² − (dxz + dyz)/2 − dz² is −0.01, with z along the axis of Vzz; Ir2's d orbitals hold 7.91 electrons, and dxy + dx²−y² − (dxz + dyz)/2 − dz² is +0.05, with z along the axis of Vzz; Ir3's d orbitals hold 7.89 electrons, and dxy + dx²−y² − (dxz + dyz)/2 − dz² is +0.05, with z along the axis of Vzz. These counts move charge from anions to cations, so they compare only between sites with like neighbours, and to about 0.03 electron. A positive imbalance makes Vzz more positive, but uneven p orbitals, which aren't counted, often outweigh it.", "The gradient at Ir1, Ir2, Ir3 and Ir4 is less sure than the known error says.", "At Cr1, Cr2 and Rh, a coarser mesh of k-points may change the gradient by up to a quarter, or by 0.04 × 10²¹ V/m² where it is small.", "Where the asymmetry is near 1, Vzz's sign and axis say little.", "The remaining notes are on the crystal's structure and ground state.", "The magnetic order is undecided, since the lowest states are too close to rank with confidence."]}, "run_times": {"this_property": ["r²SCAN single point with electric field gradients (12 atoms, 1,260 k-points, spin-polarised): 6.8 min on 16 vCPUs (Intel Xeon).", "r²SCAN single point with electric field gradients on a coarser k-mesh as a check (12 atoms, 630 k-points, spin-polarised): 3.3 min on 16 vCPUs (Intel Xeon).", "r²SCAN single point (12 atoms, 672 k-points, spin-polarised): 2.5 min on 16 vCPUs (AMD EPYC).", "Together these used 3.4 vCPU-hours."]}}